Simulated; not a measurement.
{"formula": "MoSe2", "space_group": "P6_3/mmc", "property": "Bader charges", "method": {"name": "r²SCAN+rVV10, with Bader's analysis of the density", "program": "our DFT code", "known_error": "In our tests on over 100 crystals, our DFT code's and VASP's mean charges of an element differed by 0.01 e in the median, and by about 0.3 e at most, in perchlorates, where our DFT code's match a calculation with all the electrons."}, "notes": ["A Bader charge is not an oxidation state: in a salt it's usually smaller, and in an alloy it also counts how the atoms share the space.", "Our own script averages the atoms' charges, and gives any maximum of the density on a bond between two like atoms of a non-metal or metalloid to those atoms.", "The remaining notes are on the crystal's structure and ground state.", "A real form can lie above another if it is made at high pressure or temperature. DFT can also misrank two forms, as r²SCAN puts rutile above anatase, and hcp Co above bcc."], "caution": "The crystal's structure or ground state is in some doubt; see the notes after the results.", "structure": {"cell": {"a": 3.309, "c": 13.226}, "sites": [["Mo", "2b", 0, 0, 0.25], ["Se", "4f", "1/3", "2/3", 0.1248]], "relaxed_in": "r²SCAN+rVV10", "starting_structure": "a calculated one from the Materials Project"}, "values": {"mean_charges_e": {"Mo": 1.06, "Se": -0.53}, "mean_basin_volumes_Å3": {"Mo": 13.8, "Se": 24.4}}, "ground_state": {"method": "r²SCAN+rVV10", "program": "our DFT code", "energy_above_hull_meV_per_atom": 6, "magnetic_order": "none"}, "notes_on_the_results": {"notes": ["The remaining notes are on the crystal's structure and ground state.", "The crystal lies 6 meV per atom above another structure of this formula, one from the Materials Project in space group R3m.", "At its size, the gap in r²SCAN+rVV10 is typically 20 to 40% too narrow, by our tests, and can be under half the real one."]}, "run_times": {"this_property": ["Our DFT code, r²SCAN+rVV10 single point with Bader charges (6 atoms, 363 k-points): 6 s on 4 vCPUs (AMD EPYC)."]}}